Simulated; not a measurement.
{"material": "amorphous Ti₆₅Zr₃₅ oxide", "nominal_atomic_percent": {"O": 66.67, "Ti": 21.67, "Zr": 11.67}, "how_its_cells_were_made": "The learned potential PET-MAD-S 1.6 cooled 6 melts of about 102 atoms (starting temperature 3200 to 4000 K) at 70 to 87 K/ps, with its pressure corrected to DFT's, to 45% of their starting temperature, and then to 300 K in a few ps. VASP, in r²SCAN+rVV10 without spin, then relaxed each glass's atoms and volume at 0 K. Springs kept the hot anions from pairing. So fast a quench leaves more disorder than a real glass has, and the composition may really crystallise or unmix.", "cell": "Number 3 of 5. One cell's values scatter about the glass's.", "atoms_in_the_cell": {"O": 68, "Ti": 22, "Zr": 12}, "structure": {"method": "A learned potential's quench, last relaxed in r²SCAN+rVV10 by our DFT code.", "cubic_cell_side_angstrom": 10.493, "positions_angstrom": {"O": [[5.52, 0.52, 9.12], [9.05, 1.87, 5.14], [7.64, 1.43, 0.37], [0.5, 9.78, 1.86], [9.93, 1.86, 9.04], [4.43, 9.94, 6.7], [2.29, 9.14, 8.67], [5.27, 5.38, 7.52], [2.84, 9.2, 2.04], [5.09, 5.87, 10.21], [0.88, 1.45, 4.35], [3.64, 0.03, 4.42], [6.15, 0.87, 4.64], [8.46, 7.43, 3.79], [7.06, 6.61, 5.7], [6.24, 4.02, 0.95], [7.34, 6.57, 8.53], [1.03, 3.45, 10.34], [4.21, 7.22, 1.54], [8.43, 4.7, 2.59], [10.36, 6.88, 8.86], [10.34, 9.57, 4.32], [1.02, 1.75, 6.85], [1.03, 3.85, 2.86], [6.94, 4.02, 5.23], [9.02, 4.14, 7.44], [6.34, 8.75, 0.87], [7.88, 1.2, 7.78], [6.68, 2.27, 2.77], [6.38, 3.4, 8.53], [2.88, 6.34, 8.88], [3.85, 9.3, 10.46], [2.69, 1.26, 2.43], [9.77, 4.66, 4.71], [5.26, 0.35, 1.67], [1.72, 4.59, 5.56], [3.99, 3.44, 2.6], [5.97, 5.69, 3.22], [6.8, 8.77, 6.8], [0.57, 6.99, 2.94], [1.62, 9.93, 6.0], [3.43, 3.52, 7.93], [9.22, 8.04, 1.17], [10.29, 5.52, 0.87], [3.21, 1.11, 8.26], [9.57, 7.38, 6.4], [2.77, 4.95, 0.82], [8.35, 3.85, 10.17], [2.52, 8.2, 4.18], [9.19, 2.2, 2.64], [5.29, 8.59, 3.73], [8.13, 10.14, 2.66], [7.86, 9.55, 9.5], [4.26, 7.26, 6.24], [10.46, 9.39, 9.64], [8.2, 10.14, 5.34], [1.93, 7.47, 0.47], [3.96, 2.61, 10.41], [5.23, 2.03, 6.75], [4.3, 4.63, 5.43], [7.68, 6.26, 0.44], [3.38, 2.44, 4.78], [3.13, 5.79, 3.26], [4.94, 8.09, 8.65], [9.86, 9.95, 7.29], [1.14, 4.56, 8.05], [1.53, 6.83, 6.66], [1.77, 0.92, 10.4]], "Ti": [[9.28, 0.15, 8.91], [7.42, 5.51, 4.1], [4.93, 8.99, 1.93], [3.87, 7.32, 10.08], [4.04, 9.8, 8.63], [7.85, 1.05, 3.75], [2.92, 4.2, 4.26], [9.45, 8.83, 2.67], [2.36, 7.29, 2.45], [4.7, 2.41, 8.81], [10.2, 2.86, 3.99], [1.71, 9.65, 0.31], [10.21, 0.38, 5.65], [8.2, 8.13, 5.5], [6.55, 0.03, 0.17], [4.06, 8.65, 5.05], [8.36, 2.94, 8.55], [5.98, 7.1, 7.28], [10.24, 5.37, 2.59], [5.69, 3.85, 6.46], [6.83, 5.21, 9.87], [7.77, 3.11, 1.43]], "Zr": [[1.25, 5.52, 9.98], [6.52, 0.3, 6.57], [0.76, 8.42, 7.61], [10.42, 5.39, 6.54], [1.75, 10.17, 3.52], [4.65, 1.57, 3.27], [2.94, 1.05, 6.18], [4.68, 5.18, 1.69], [8.68, 7.63, 9.83], [3.1, 5.48, 7.03], [2.36, 2.82, 1.22], [1.52, 2.43, 8.64]]}}, "density": {"method": "The volume that VASP's r²SCAN+rVV10 gave after the learned potential's quench.", "known_error": "It was 4% from the measured density (root mean square) in 45 oxide glasses and dense films.", "g_per_cm3": 4.65}, "thermal_conductivity": {"method": "Calculated by the harmonic theory of Allen and Feldman, in r²SCAN+rVV10 without spin, by our plane-wave PAW DFT code. That relaxed the cell's atoms again at its volume, to 0.003 eV/Å, and found its force constants by perturbation theory, at 500 eV and Γ. They were interpolated to 4×4×4 wavevectors, with the long-ranged forces of the Born charges. A mode's diffusivity sums its couplings to the others by the heat flux, and we gave that sum's delta function a Gaussian's standard deviation of 1.2 meV, which is four spacings of the lower half of the modes. The modes have Bose–Einstein statistics, and the structure is frozen at every temperature. Anharmonicity, the long free paths of sound waves, any electrons' heat and a film's interfaces are left out.", "known_error": "It usually reads low, and it failed its check on films. For about 55 bulk oxide glasses at room temperature, it gave a median 0.8 of the measured value, and 0.65 to 1.1 for eight in ten. About a quarter of those were measured as diffusivities, which we multiplied by our own heat capacities. For 19 oxide and nitride films the median was 0.8 too, but that range was 0.5 to 1.6, and it predicted the changes between one laboratory's films no better than assuming none. In–Zn and In–Ga–Zn oxides read 0.45 to 0.75, and no oxide of Hf or Zr could be checked. Other temperatures are nearly unchecked, and the cold values can be much lower still, as Si₃N₄'s was at 100 K.", "at_300_k_w_per_m_k": 1.19, "along_x_y_and_z_at_300_k_w_per_m_k": [1.12, 1.26, 1.19], "by_temperature_w_per_m_k": {"100 K": 0.529, "150 K": 0.783, "200 K": 0.967, "250 K": 1.1, "300 K": 1.19, "400 K": 1.31, "500 K": 1.37, "600 K": 1.41}}, "dielectric_response": {"method": "Perturbation theory in r²SCAN+rVV10 by our DFT code, on a shifted 2×2×2 mesh, with the ions' part from the harmonic modes at Γ. One soft mode can dominate that part in a cell.", "known_error": "These weren't themselves checked against measurements. In 356 oxide cells both constants were a median 2% above those of a method in VASP, whose static constant erred by about 25% against measured oxides. That one was 1.6 to 1.8 times too high for five of nine films with much La or Zr, and only 0.4 to 0.6 of the four highest measured constants, those of Nb₂O₅, SrTa₂O₆, LaLuO₃ and a bismuth borate.", "electronic_dielectric_constant": 5.44, "static_dielectric_constant": 29.9, "mean_born_charges_e": {"O": -2.62, "Ti": 5.11, "Zr": 5.5}}, "notes_on_the_results": {"remarks": ["One melt gave no relaxation. The relaxation stalled."]}, "run_times": ["r²SCAN+rVV10 relaxation, perturbation theory with a field and Allen–Feldman sums in our DFT code (102 atoms): 549 s on 16 vCPUs (AMD EPYC)."]}